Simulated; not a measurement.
{"formula": "BaSrAg", "space_group": "I4mm", "property": "plasma frequency and Fermi velocity", "method": {"name": "r²SCAN", "program": "The DFT code and BoltzTraP2 26.3.1", "known_error": "In our tests on 28 metals, its plasma frequencies missed the measured ones by 13% in the median and were mostly too high, most of all in the magnets Fe and FeSn, at 1.7 and 2.6 times the measured."}, "notes": ["BoltzTraP2 interpolated the bands from 161 irreducible k-points. The sums over the Fermi surface are at 300 K, without spin–orbit coupling. The plasma frequency is Drude's, unscreened. All electrons are taken to have one mean free path λ, which isn't calculated. Correlations that make electrons heavier are left out.", "These are the figures of the magnetic order that is given, and can change much with that order."], "caution": "The crystal's structure or ground state is in some doubt; see the notes after the results.", "structure": {"cell": {"a": 4.056, "c": 14.872}, "sites": [["Ba", "2a", 0, 0, 0], ["Sr", "2a", 0, 0, 0.2581], ["Ag", "2a", 0, 0, 0.6378]], "relaxed_in": "r²SCAN", "starting_structure": "a calculated one from the Alexandria database"}, "values": {"plasma_frequency_eV": 3.35, "rms_fermi_velocity_1e5_m_per_s": 4.7, "resistivity_times_mean_free_path_1e-16_ohm_m2": 21.6, "lowest_plasma_frequency_eV": 3.01, "highest_plasma_frequency_eV": 3.5, "resistivity_times_mean_free_path_along_best_axis_1e-16_ohm_m2": 19.0, "resistivity_times_mean_free_path_along_worst_axis_1e-16_ohm_m2": 29.7, "spin_polarisation_of_current_percent": -1}, "ground_state": {"method": "r²SCAN", "program": "dft", "energy_above_hull_meV_per_atom": 32, "magnetic_order": "ferromagnetic", "kind_of_order_is_decided_in_this_method": false}, "notes_on_the_results": {"notes": ["The plasma frequency is 3.50 eV in the ab plane and 3.01 along c, with a root mean square of 3.35.", "The resistivity times λ is 19.0 × 10⁻¹⁶ Ω m² in the ab plane and 29.7 along c, with a harmonic mean of 21.6.", "The mean plasma frequency is 2.36 eV for the majority spin and 2.38 eV for the minority spin, which add in squares. In these sums the two spins have 0.41 and 0.38 states per eV and atom, with root-mean-square velocities of 4.58 and 4.82 × 10⁵ m/s. With one relaxation time, the current's spin polarisation is 1%, in favour of the minority spin.", "The remaining notes are on the crystal's structure and ground state.", "The magnetic order is undecided, since no order with opposed spins was tried. DFT often gives a metal weak moments that the real one lacks, so this one's may not be real."]}, "run_times": {"this_property": ["r²SCAN single point with band energies (3 atoms, 1,728 k-points, bands at 65 k-points, spin-polarised): 94 s on 4 vCPUs (AMD EPYC).", "r²SCAN single point with band energies, 2 runs (3 atoms, 1,728 k-points, spin-polarised): 30 s (bands at 161 k-points) and 40 s (bands at 320 k-points) on 16 vCPUs (Intel Xeon).", "BoltzTraP2, band interpolation and Boltzmann transport, 2 runs (3 atoms, 6 bands): 6 s (161 irreducible k-points) and 8 s (65 irreducible k-points) on 4 vCPUs (AMD EPYC).", "Together these used 26 vCPU-minutes."]}}